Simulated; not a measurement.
{"formula": "Ba2MgPt3Ge4", "space_group": "P-4m2", "property": "Bader charges", "method": {"name": "r²SCAN, with Bader's analysis of the density", "program": "our DFT code", "known_error": "In our tests on over 100 crystals, our DFT code's and VASP's mean charges of an element differed by 0.01 e in the median, and by about 0.3 e at most, in perchlorates, where our DFT code's match a calculation with all the electrons."}, "notes": ["Sites are numbered by element in the order of the structure's list, and are given only where an element's atoms differ by 0.05 e or more.", "A Bader charge is not an oxidation state: in a salt it's usually smaller, and in an alloy it also counts how the atoms share the space.", "Our own script averages the atoms' charges, and gives any maximum of the density on a bond between two like atoms of a non-metal or metalloid to those atoms.", "Electrons between the atoms, as in an electride, count as an atom's unless the density has a maximum there.", "The values leave out spin–orbit coupling."], "structure": {"cell": {"a": 4.519, "c": 10.529}, "sites": [["Ba", "2g", 0, 0.5, 0.2558], ["Mg", "1a", 0, 0, 0], ["Pt", "1b", 0.5, 0.5, 0], ["Pt", "2g", 0, 0.5, 0.6136], ["Ge", "1c", 0.5, 0.5, 0.5], ["Ge", "1d", 0, 0, 0.5], ["Ge", "2g", 0, 0.5, 0.8627]], "relaxed_in": "r²SCAN", "starting_structure": "a calculated one from the Alexandria database"}, "values": {"mean_charges_e": {"Ba": 1.26, "Mg": 1.53, "Pt": -1.12, "Ge": -0.17}, "charges_of_unlike_sites_e": {"Pt1": -1.18, "Pt2": -1.09, "Ge1": 0.32, "Ge2": 0.34, "Ge3": -0.68}, "mean_basin_volumes_Å3": {"Ba": 24.3, "Mg": 6.8, "Pt": 25.6, "Ge": 20.7}}, "ground_state": {"method": "r²SCAN", "program": "our DFT code", "energy_above_hull_meV_per_atom": 86, "magnetic_order": "none"}, "run_times": {"this_property": ["Our DFT code, r²SCAN single point with Bader charges (10 atoms, 384 k-points): 32 s on 4 vCPUs (Intel Xeon)."]}}